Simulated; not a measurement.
{"formula": "InS", "space_group": "P-6m2", "property": "orbital make-up of the electronic states", "method": {"name": "r²SCAN+rVV10, with Löwdin's projections of the states", "program": "our DFT code", "known_error": "In our tests on 61 crystals, our DFT code and VASP agreed within 0.05 eV on a centre and 1 point on a share nine times in ten, but another choice of orbitals often changes a share by 10 to 60% of itself, and typically moves a centre by 0.1 eV, or by 0.3 for an early metal's d and 0.7 for a metal's p."}, "notes": ["Our DFT code projects the states on free atoms' orbitals, made orthogonal by Löwdin's method, and our own script averages over energy, so counts and shares are approximate.", "A shell's centre is the mean energy of the middle 80% of its filled states, over all its element's atoms, and its marks are the means around their 10% and 90% points. Its count includes its share of the bonds, so a formally empty shell has one too.", "Energies are from the valence-band top, and states are counted down to −17 eV. A shell may have gaps between its marks, so its centre is a mean and needn't be a level. Weight in a distant band can pull a mark far out, and the centre too.", "The shares of the highest filled and the lowest empty state are means over any states that are degenerate with them. Those within 0.3 eV can differ, since a flatter band nearby can outweigh that state.", "The rest of the states lies in shells that aren't named, such as most elements' outer s, or in no orbital, as between the atoms.", "These states are calculated without spin–orbit coupling, which would split In 5p.", "The remaining notes are on the crystal's structure and ground state.", "The gap in r²SCAN+rVV10 is typically 20 to 30% too narrow, by our tests."], "structure": {"cell": {"a": 3.869, "c": 16.24}, "sites": [["In", "2g", 0, 0, 0.0859], ["In", "2h", "1/3", "2/3", 0.4141], ["S", "2g", 0, 0, 0.3421], ["S", "2i", "2/3", "1/3", 0.1579]], "relaxed_in": "r²SCAN+rVV10", "starting_structure": "a guess, made by putting other elements into another crystal's structure, and relaxing or resizing it with learned potentials"}, "values": {"filled_shells": {"In 5s": {"electrons_per_atom": 1.1, "centre_eV": -5.7, "lower_mark_eV": -10.8, "upper_mark_eV": -2.1}, "In 5p": {"electrons_per_atom": 1.6, "centre_eV": null, "lower_mark_eV": null, "upper_mark_eV": -1.3}, "S 3p": {"electrons_per_atom": 4.6, "centre_eV": -2.94, "lower_mark_eV": -5.7, "upper_mark_eV": -1.3}}, "shares_within_0.3_eV_of_the_valence_band_top_percent": {"S 3p": 75, "In 5p": 15, "In 5s": 6, "the rest": 3}, "shares_within_0.3_eV_of_the_conduction_band_bottom_percent": {"In 5s": 43, "S 3p": 23, "In 5p": 12, "the rest": 21}, "shares_of_the_highest_filled_state_percent": {"S 3p": 77, "In 5p": 15, "In 5s": 4, "the rest": 3}, "shares_of_the_lowest_empty_state_percent": {"In 5s": 46, "S 3p": 17, "In 5p": 13, "the rest": 24}}, "ground_state": {"method": "r²SCAN+rVV10", "program": "our DFT code", "energy_above_hull_meV_per_atom": 14, "magnetic_order": "none"}, "notes_on_the_results": {"notes": ["Part of In 5p lies far down, among the s bands, which pull its lower mark down to −12.9 eV, and can pull its centre too, which comes out at −4.62 eV, so neither is given as a value.", "The remaining notes are on the crystal's structure and ground state.", "The crystal lies 14 meV per atom above another structure of this formula, a measured one (COD 1540925) in space group Pnnm."]}, "run_times": {"this_property": ["Our DFT code, r²SCAN+rVV10 single point with density of states (8 atoms, 192 k-points, 1,156-point k-mesh for the density of states): 15 s on 16 vCPUs (AMD EPYC)."]}}